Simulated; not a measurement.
{"formula": "K3Ac2NpTe6", "space_group": "C2/m", "property": "altermagnetism and spin splitting", "method": {"name": "r²SCAN+rVV10", "program": "dft", "known_error": "Its classing of a given order agreed with a second analysis for all 137 antiferromagnets in our tests, so it is as sure as the calculated order and structure."}, "notes": ["The values leave out spin–orbit coupling.", "The remaining notes are on the crystal's structure and ground state.", "A partly filled 5f shell has several states in r²SCAN, and a calculation can end in one that is up to 0.1 eV per atom above the lowest, with another gap and another ranking of the magnetic orders.", "The moments on neptunium are the spins alone, without the orbital moment, which opposes the spin and is usually as large or larger. The real moments on neptunium, and their order, may be quite different, or they may vanish.", "With moments on an open 5f shell, the gap in r²SCAN+rVV10 was typically one to two thirds of HSE06's in our tests, both without spin–orbit coupling, which may narrow them.", "With spin–orbit coupling a gap in r²SCAN+rVV10 is usually too narrow, so it needn't be nearer the real one than the gap without.", "r²SCAN+rVV10 can choose the wrong magnetic order, or give one to a crystal that really has none."], "caution": "The crystal's structure or ground state is in some doubt; see the notes after the results.", "structure": {"cell": {"a": 21.216, "b": 4.748, "c": 9.775, "beta": 105.74}, "sites": [["K", "2a", 0, 0, 0], ["K", "4i", 0.332, 0, 0.6657], ["Ac", "4i", 0.3352, 0, 0.1698], ["Np", "2c", 0, 0, 0.5], ["Te", "4i", 0.1567, 0, 0.5891], ["Te", "4i", 0.1715, 0, 0.0724], ["Te", "4i", 0.4974, 0, 0.2768]], "relaxed_in": "r²SCAN+rVV10", "starting_structure": "a calculated one from the Alexandria database"}, "values": {"is_altermagnet": false, "largest_spin_moment_within_a_sphere_μB": 3.87}, "ground_state": {"method": "r²SCAN+rVV10", "program": "dft", "energy_above_hull_meV_per_atom": 0, "magnetic_order": "antiferromagnetic"}, "notes_on_the_results": {"notes": ["In the calculated order, spins are opposed in all of the Np–Np pairs at 4.75 Å. The real crystal's pattern can be another.", "It isn't an altermagnet, since a translation takes one spin's atoms to the other's, which makes the two spins' bands the same at every k-point. None of the orders that were searched is one.", "The remaining notes are on the crystal's structure and ground state.", "The ground state's band edges weren't searched for again with spin–orbit coupling, so its gap with that may be too wide."]}}